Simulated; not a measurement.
{"formula": "Fr3FeH6", "space_group": "Fm-3m", "property": "refractive index and optical absorption", "method": {"name": "r²SCAN by independent particles, moved to HSE06's gap, without excitons, local fields, phonons or spin–orbit coupling", "program": "dft", "known_error": "We have no test on magnets, and in our tests on 54 other crystals with direct gaps over 1.2 eV, it missed the refractive index measured below the gap by 3% on average."}, "notes": ["HSE06 can open a false gap in a magnetic chalcogenide, pnictide or intermetallic compound of V, Cr, Fe, Co or Ni that is really a metal, or make a real gap far too wide: in one of our tests three times the measured one.", "The onsets share the error of HSE06's gap. In our tests on 44 magnetic insulators of 3d metals, HSE06 missed the measured gap, mostly an edge of absorption, by 0.7 eV on average, and was usually too wide.", "The remaining notes are on the crystal's structure and ground state.", "Nearly all the compounds of Fr from which the hull is built are copies of like elements' compounds, so a missing competing phase is likelier than usual.", "r²SCAN can choose the wrong magnetic order, or give one to a crystal that really has none."], "caution": "Some of these results are doubtful; see the notes after them.", "structure": {"cell": {"a": 9.202}, "sites": [["Fr", "4a", 0, 0, 0], ["Fr", "8c", 0.25, 0.25, 0.25], ["Fe", "4b", 0.5, 0.5, 0.5], ["H", "24e", 0.324, 0, 0]], "relaxed_in": "r²SCAN", "starting_structure": "a guess, made by putting other elements into another crystal's structure, with its cell estimated from like compounds, by learned potentials and a fit to DFT's volumes"}, "values": {"refractive_index_at_long_wavelengths": 1.84, "electronic_permittivity": 3.4, "refractive_index_at_589_nm": 1.88, "abbe_number": 29, "onset_of_direct_absorption_at_1_per_μm_eV": 3.45, "onset_above_band_gap_eV": 0.65, "onset_of_direct_absorption_at_10_per_μm_eV": 5.88, "direct_absorption_at_589_nm_per_μm": 0, "efficiency_of_an_ideal_solar_cell_0.5_μm_thick_by_direct_absorption_percent": 1.5}, "ground_state": {"method": "r²SCAN", "program": "dft", "energy_above_hull_meV_per_atom": 0, "magnetic_order": "ferromagnetic", "kind_of_order_is_decided_in_this_method": false}, "notes_on_the_results": {"notes": ["Every transition is moved up by 2.16 eV, which makes the least direct gap 2.86 eV, as in HSE06. The band gap in HSE06 is 2.80 eV, and without phonons nothing is absorbed between the two. The spectrum's run in the DFT code moved the transitions up by 1.75 eV, and our own script moved them from there to HSE06's direct gap, keeping their dipoles and finding the change in ε₁ by the Kramers–Kronig relation. The onset at 1 per μm is that of a band whose mean absorption peaks at only 1.13 per μm. Were that band a fifth weaker, the onset would be at 4.3 eV.", "The transition across r²SCAN's least direct gap, at X, is forbidden or nearly so: its Kane energy 2|p|²/m is under 0.01 eV. The first transition at that point whose mean Kane energy is 1 eV or more lies 2.29 eV higher.", "Direct absorption that is under 1 per μm, but can still matter in a thick piece, begins at the least direct gap of 2.86 eV.", "The polarisations' onsets lie close together: their spread, from where one reaches 1 per μm to where all do, is 0.04 eV.", "Up to 10 eV, the mean ε₂, smoothed by 0.1 eV, has peaks of 6.2 at 6.6 eV and 3.0 at 9.6 eV.", "Sunlight (AM1.5G) offers 3.1 mA/cm² above the band gap of 2.80 eV, of which a film 500 nm thick on a mirror, with no reflection at its front, absorbs 0.7 by direct transitions. With only the radiative loss of a perfect absorber with that gap, a film's efficiency would be 1.5%. That is as uncertain as the absorption near the edge.", "The shift exceeds the gap that it corrects, so the strength of the absorption near the edge is uncertain. Where that absorption is strong, the index is uncertain too, even at long wavelengths. In a magnet one shift for all transitions is crude, and those within an ion's own shell, which colour many such crystals, are missing. Its magnetic order, with its orbitals, has less symmetry than the given structure, and so adds to any difference between polarisations. Domains, or warmth, would average that part out.", "The order of its orbitals, or a slight distortion, splits polarisations that the given structure makes alike, so the spread of the onsets is unsure, and the birefringence may owe something to that order.", "The remaining notes are on the crystal's structure and ground state.", "The magnetic order is undecided, since no other order was obtained on this structure.", "A distortion to a lower symmetry strains the crystal by up to 0.3%, which is averaged out in the structure that is given.", "Without a U, the gap in r²SCAN of a compound with moments on an open d shell can be several times too narrow."]}, "run_times": {"this_property": ["HSE06 single point with band energies (10 atoms, 75 k-points, bands at 4 k-points, spin-polarised): 52 s on 16 vCPUs (Intel Xeon).", "PBEsol+U single point (10 atoms, 16 k-points, spin-polarised): 26 s on 4 vCPUs (Intel Xeon).", "PBEsol+U single point (10 atoms, 16 k-points, spin-polarised): 49 s on 16 vCPUs (Intel Xeon).", "PBEsol+U search for the lowest filling of the orbitals (10 atoms, 16 k-points, spin-polarised, light settings): 2.1 min on 4 vCPUs (Intel Xeon).", "HSE06 single point with band energies, 2 runs (10 atoms, 75 k-points, spin-polarised): 6.1 min (bands at 2 k-points) and 10 min (bands at 4 k-points) on 16 vCPUs (Intel Xeon).", "r²SCAN single point with independent-particle optics, 2 runs (10 atoms, 200 k-points, spin-polarised): 24 s (1 k-point for the optics, 20 empty bands) and 7.0 min (44 empty bands, k·p interpolation between the k-points) on 4 vCPUs.", "Together these used 5.4 vCPU-hours.", "Of these, the runs added for an absorption spectrum (methods run: r²SCAN) used 30 vCPU-minutes.", "A calculation may also rest on runs that weren't added for it."]}}